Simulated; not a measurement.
{"formula": "PbBi2S4", "space_group": "Pnma", "property": "the elastic constants, and the bulk, shear and Young's moduli, in a hybrid", "method": {"name": "small strains in a hybrid, starting from the crystal as relaxed in B3LYP", "program": "dft", "run_in": "B3LYP", "as_run": ["The DFT code strained the relaxed crystal in B3LYP. Its stresses are corrected for a coarse k-mesh by runs of r²SCAN."], "by_quantity": ["bulk modulus: B3LYP, Hill's mean"], "in_general": "The crystal is strained slightly along each independent direction, in the hybrid that relaxed it and its own magnetic order. Each cell's atoms are relaxed on a coarse k-mesh, and r²SCAN's change of stress on a fine one corrects for that, except in a magnetic or correlated insulator, or where a strain nearly closes r²SCAN's gap. The moduli are Hill's means at 0 K. The DFT code relaxes the crystal and each strained cell's atoms, and gives the stresses. Our own scripts combine them and fit the constants."}, "notes": ["The DFT code strained the relaxed crystal in B3LYP. Its stresses are corrected for a coarse k-mesh by runs of r²SCAN."], "caution": "Some of these results are doubtful; see the notes after them.", "structure": {"cell": {"a": 12.909, "b": 4.101, "c": 15.191}, "sites": [["Pb", "4c", 0.2182, 0.25, 0.1821], ["Bi", "4c", 0.0735, 0.25, 0.9018], ["Bi", "4c", 0.0552, 0.25, 0.3884], ["S", "4c", 0.0043, 0.25, 0.212], ["S", "4c", 0.0774, 0.25, 0.5828], ["S", "4c", 0.2807, 0.25, 0.8133], ["S", "4c", 0.3769, 0.25, 0.5235]], "relaxed_in": "B3LYP", "starting_structure": "a measured one from the Crystallography Open Database"}, "values": {"bulk_modulus_in_GPa": 23, "shear_modulus_in_GPa": 11, "Young's_modulus_in_GPa": 29}, "notes_on_the_results": {"notes": ["Elastic constants in GPa (atoms relaxed under strains of about 1%, x along a and y in the plane of a and b): C₁₁ = 27.3, C₁₂ = 10.8, C₁₃ = 3.6, C₂₂ = 81.0, C₂₃ = 21.4, C₃₃ = 63.2, C₄₄ = 16.1, C₅₅ = 8.7, C₆₆ = 3.1.", "A polycrystal, by Hill's mean: bulk modulus 23.4 GPa, shear modulus 11.4 GPa, Young's modulus 29.4 GPa, Poisson's ratio 0.29. The crystal is so anisotropic that the mean is only a rough guide, since Reuss's and Voigt's bounds put the bulk modulus between 19.9 and 27.0 GPa and the shear modulus between 8.2 and 14.6 GPa.", "Held at B3LYP's lattice and not its own, and with its atoms relaxed, r²SCAN gives a bulk modulus of 16.0 GPa and a shear modulus of 11.4 GPa."]}, "run_times": {"this_calculation": ["r²SCAN relaxation in a fixed cell for the elastic constants, 7 runs (28 atoms, 24 k-points): from 33 s (8 steps) to 2.3 min (10 steps) on 16 vCPUs, summing to 6.7 min.", "B3LYP relaxation in a fixed cell for the elastic constants, 6 runs (28 atoms, 4 k-points): from 43 s (9 steps) to 75 s (11 steps) on 16 vCPUs, summing to 5.7 min.", "r²SCAN single point for the elastic constants, 6 runs (28 atoms, 4 k-points): 10 to 12 s each on 4 vCPUs (AMD EPYC), summing to 67 s.", "r²SCAN single point for the elastic constants, 6 runs (28 atoms, 24 k-points): 7 to 8 s each on 16 vCPUs (AMD EPYC), summing to 43 s.", "Together these used 3.6 vCPU-hours."]}}